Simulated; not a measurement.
{"formula": "Na3Co(CO3)(PO4)", "space_group": "P2_1", "property": "relaxed structure and formation energy", "method": {"name": "r²SCAN+U (U = 2.3 eV on Co)", "program": "dft", "known_error": "On oxides and halides with a U in our tests, it missed measured formation enthalpies by 0.03 eV per atom and volumes by 1% on average. Its competing phases and elements may have used one too. Put on one zero, their energies agreed within 0.13 meV per atom in nine of ten, but about one magnetic run in fifty ended in another state."}, "notes": ["A learned potential took the relaxation's first steps, and DFT finished it. No distortion of lower symmetry was looked for, except any that an order of spins or orbitals brings, so the crystal may be unstable against one.", "The hull is built from a list of measured and predicted phases of these elements, in the same method. Most of those were relaxed by a learned potential and then loosely by DFT, which in a few left the potential's cell as it was.", "The energies of the metals with a U, and of O₂, F₂ and Cl₂, each have a shift that is fitted to measured formation enthalpies.", "A label such as Na1 counts that element's sites, in the structure's order.", "The formation energy is relative to bcc Na, Co's fitted energy, graphite, black P (measured enthalpies usually start from red P or else from white P, which lies higher) and O₂'s fitted energy.", "Its gap is called direct or indirect in the zone of the magnetic cell, which is twice as large as the crystal's primitive cell and folds its bands.", "In our tests on oxides, the gap in r²SCAN with a U missed measured ones by 0.5 eV on average, and was about as often too wide as too narrow.", "r²SCAN+U can choose the wrong magnetic order, or give one to a crystal that really has none.", "With a U, an order of the d orbitals can distort a crystal far more than it really does."], "caution": "Some of these results are doubtful; see the notes after them.", "values": {"formation_energy_eV_per_atom": -2.122, "energy_above_hull_meV_per_atom": 0, "band_gap_eV": 3.7, "gap_is_direct": true, "least_direct_gap_eV": 3.7, "density_g_per_cm3": 3.14, "volume_Å3_per_atom": 11.52, "magnetic_order": "antiferromagnetic", "kind_of_order_is_decided_in_this_method": true, "net_moment_μB_per_formula_unit": 0.0, "dimensions_of_bonding": 3, "is_polar": false, "nearest_neighbours_Å": {"C–O": 1.28, "P–O": 1.53, "Co–O": 2.03, "Na–O": 2.28}, "neighbours": {"Na1": "6 O at 2.35 to 2.63 Å", "Na2 and Na3": "7 O at 2.28 to 2.79 Å [distorted NaO₇ pentagonal bipyramid]", "Co": "6 O at 2.03 to 2.33 Å [CoO₆ octahedron, uneven bonds, angles 59 to 117°]", "C": "3 O (1 at 1.28 and 2 at 1.29 Å)", "P": "4 O (1 at 1.53, 1 at 1.54 and 2 at 1.55 Å)", "O1 and O7": "1 C at 1.29 Å, 1 Co at 2.19 to 2.33 Å and 3 Na at 2.35 to 2.57 Å", "O2 and O6": "1 P at 1.53 to 1.55 Å, 1 Co at 2.03 to 2.05 Å and 2 Na at 2.28 to 2.41 Å", "O3": "1 P at 1.54 Å, 1 Co at 2.13 Å (P–O–Co 135°) and 3 Na (1 at 2.44, 1 at 2.47 and 1 at 2.79 Å)", "O4": "1 P at 1.55 Å, 1 Co at 2.08 Å (P–O–Co 134°) and 3 Na (1 at 2.43, 1 at 2.49 and 1 at 2.77 Å)", "O5": "1 C at 1.28 Å and 4 Na at 2.30 to 2.63 Å"}, "shortest_distances_of_other_pairs_Å": {"Na–C": 2.84, "Na–Co": 3.0, "Na–Na": 3.28}, "lowest_mixture_of_other_formulas": [{"formula": "NaCoPO4", "space_group": "Pnma", "share_of_atoms": 0.538, "formation_energy_eV_per_atom": -2.234, "structure_is_from": "the Materials Project"}, {"formula": "Na2CO3", "space_group": "C2/m", "share_of_atoms": 0.462, "formation_energy_eV_per_atom": -1.949, "structure_is_from": "the Materials Project"}], "energy_above_that_mixture_meV_per_atom": -19}, "measured": ["Measured on Na3CoPCO7 (P21/m): volume 11.65 Å³/atom (300 K, diffraction)."], "structure": {"cell": {"a": 5.103, "b": 6.612, "c": 8.879, "beta": 90.35}, "sites": [["Na", "2a", 0.2327, 0, 0.0814], ["Na", "2a", 0.2494, 0.2514, 0.7364], ["Na", "2a", 0.2487, 0.7469, 0.7364], ["Co", "2a", 0.2176, 0.5035, 0.3561], ["C", "2a", 0.2723, 0.4997, 0.0624], ["P", "2a", 0.2969, 0.9994, 0.4135], ["O", "2a", 0.0483, 0.5031, 0.1293], ["O", "2a", 0.1613, 0.9973, 0.5671], ["O", "2a", 0.2198, 0.1859, 0.3187], ["O", "2a", 0.2226, 0.8132, 0.3166], ["O", "2a", 0.2834, 0.4991, 0.9181], ["O", "2a", 0.4024, 0.4984, 0.5598], ["O", "2a", 0.4828, 0.4965, 0.1431]], "relaxed_in": "r²SCAN+U (U = 2.3 eV on Co)", "before_relaxation": {"source": "a calculated one from the Materials Project", "space_group": "P2_1/m", "cell": {"a": 5.245, "b": 6.734, "c": 8.926, "beta": 91.75}, "sites": [["Na", "2e", 0.226, 0.25, 0.0828], ["Na", "4f", 0.2562, 0.5082, 0.7273], ["Co", "2e", 0.7771, 0.25, 0.6535], ["C", "2e", 0.7125, 0.25, 0.939], ["P", "2e", 0.284, 0.25, 0.4157], ["O", "2e", 0.1438, 0.25, 0.5657], ["O", "2e", 0.5143, 0.25, 0.8468], ["O", "2e", 0.5788, 0.25, 0.4484], ["O", "2e", 0.6867, 0.25, 0.0824], ["O", "2e", 0.9378, 0.25, 0.8809], ["O", "4f", 0.2129, 0.065, 0.3174]]}}, "notes_on_the_results": {"notes": ["The crystal's structure is within 0.1 Å of space group P2_1/m.", "The crystal's relaxation began in space group P2_1/m with 26 atoms in the primitive cell, and didn't keep that symmetry.", "Through its 6 O, Na1 shares edges with 6 Na, 2 C and 1 P, and corners with 2 Na (Na–O–Na 180°) and 4 Co. Through their 7 O, Na2 and Na3 each share faces with 1 Na and 1 Co, edges with 4 Na, 1 Co and 1 P, and corners with 2 Na, 1 Co, 3 C and 2 P. Through its 6 O, Co shares faces with 2 Na, edges with 2 Na and 1 C, and corners with 6 Na and 4 P. Through its 3 O, C shares edges with 2 Na and 1 Co, and corners with 6 Na. Through its 4 O, P shares edges with 3 Na, and corners with 4 Na and 4 Co.", "No other structure of this formula was found to lie lower.", "Occupations of the d shells' natural orbitals, out of 1 for each spin, with U = 2.3 eV on Co: Co, majority 1.00 × 4, 0.99 and minority 1.00 × 2, 0.11, 0.09, 0.03.", "The electrons with a U may settle in several states, and this is the lowest that a search found in this cell. The orbitals with a U have less symmetry than the starting structure, and the atoms were free to follow."]}, "run_times": {"relaxation_and_ground_state": ["The learned potential PET-OMat, first guess at the structure, which DFT may not use (26 atoms): 12 s on 4 vCPUs (AMD EPYC).", "r²SCAN+U single point, 18 runs (spin-polarised): from 10 s (26 atoms, 36 k-points) to 30 s (52 atoms, 16 k-points, light settings) on 16 vCPUs (AMD EPYC), summing to 6.3 min.", "r²SCAN+U single point, 2 runs (26 atoms, light settings): 18 s (36 k-points) and 48 s (32 k-points, spin-polarised) on 4 vCPUs (AMD EPYC).", "r²SCAN+U search for the lowest filling of the orbitals, 2 runs (26 atoms, 12 k-points, spin-polarised, light settings): 4.9 to 8.1 min each on 4 vCPUs (AMD EPYC).", "r²SCAN+U search for the lowest filling of the orbitals (52 atoms, 8 k-points, spin-polarised, light settings): 63 s on 16 vCPUs (AMD EPYC).", "r²SCAN+U relaxation, 7 runs (spin-polarised): from 19 s (26 atoms, 36 k-points, 2 steps) to 3.8 min (52 atoms, 72 k-points, 2 steps) on 16 vCPUs (AMD EPYC), summing to 10 min.", "r²SCAN+U single point with band energies, 2 runs (52 atoms, 72 k-points, spin-polarised): 4.2 min (bands at 67 k-points) and 4.4 min (bands at 82 k-points) on 16 vCPUs (AMD EPYC).", "Together these used 8.0 vCPU-hours."]}}